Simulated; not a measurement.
{"formula": "RbZnF3", "space_group": "P6_3/mmc", "property": "elastic stiffness", "method": {"name": "r²SCAN, from the stresses under strains of about 1% with the atoms relaxed, at 0 K", "program": "dft", "known_error": "In our tests of r²SCAN on semiconductors and insulators without moments, the bulk modulus was typically 6% from the measured one (167 crystals), and the shear modulus 4%, mostly too high (57)."}, "notes": ["The constants are the independent ones, in Voigt's notation, with x along a and y in the plane of a and b.", "The first three moduli are a polycrystal's, as Hill's means of Reuss's and Voigt's bounds, and they give the sound speeds and the Debye temperature. The hydrostatic bulk modulus is a single crystal's, in the limit of zero pressure. The minimum conductivity is Cahill's estimate of what vibrations alone would carry in the same solid fully disordered, at high temperature, and isn't the crystal's.", "An elastically stable crystal can still have unstable vibrations.", "The remaining notes are on the crystal's structure and ground state.", "The gap of a halide in r²SCAN is typically 25 to 35% too narrow, by our tests."], "structure": {"cell": {"a": 5.889, "c": 14.405}, "sites": [["Rb", "2b", 0, 0, 0.25], ["Rb", "4f", "1/3", "2/3", 0.0957], ["Zn", "2a", 0, 0, 0], ["Zn", "4f", "1/3", "2/3", 0.6536], ["F", "6h", 0.5167, 0.0334, 0.25], ["F", "12k", 0.1656, 0.3312, 0.5799]], "relaxed_in": "r²SCAN", "starting_structure": "a measured one from the Crystallography Open Database"}, "values": {"bulk_modulus_GPa": 67.7, "shear_modulus_GPa": 31.3, "young_modulus_GPa": 81.3, "poisson_ratio": 0.3, "elastically_stable": true, "elastic_constants_GPa": {"C11": 108, "C12": 44.6, "C13": 45.8, "C33": 123, "C44": 28.9}, "density_g_per_cm3": 4.79, "hydrostatic_bulk_modulus_GPa": 67.6, "bulk_modulus_bounds_GPa": [67.6, 67.9], "shear_modulus_bounds_GPa": [31.1, 31.4], "universal_anisotropy_index": 0.04, "bulk_over_shear_modulus": 2.17, "young_moduli_along_x_y_z_GPa": [82.4, 82.4, 95.4], "linear_compressibilities_along_x_y_z_per_TPa": [5.3, 5.3, 4.18], "longitudinal_sound_speed_km_per_s": 4.78, "transverse_sound_speed_km_per_s": 2.56, "mean_sound_speed_km_per_s": 2.85, "debye_temperature_K": 349, "minimum_lattice_thermal_conductivity_W_per_m_K": 0.93}, "ground_state": {"method": "r²SCAN", "program": "dft", "energy_above_hull_meV_per_atom": 0, "magnetic_order": "none"}, "run_times": {"this_property": ["r²SCAN relaxation in a fixed cell for the elastic constants, 4 runs (30 atoms, 50 k-points, 4 steps): 14 to 23 s each on 16 vCPUs (AMD EPYC), summing to 71 s."]}}